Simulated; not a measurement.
{"formula": "GeSi", "crystal": "ordered SiGe", "space_group": "F-43m", "property": "how much a point defect lowers the lattice thermal conductivity", "of": {"defect": "C on Si's site", "site": "4c (0.25, 0.25, 0.25)", "charge": 0, "unpaired_electrons": 0, "guest's_distance_from_that_site_in_r²SCAN_Å": 0.0, "masses_amu": {"C": 12.0, "Si": 28.1}, "1e20_per_cm3_as_percent_of_the_atoms": 0.21}, "series": ["Defects on Si's site in ordered SiGe, at a charge of 0, as scatterers of heat", "C on Si's site in ordered SiGe, at each charge, as a scatterer of heat", "C on Si's site in different crystals, at a charge of 0, as a scatterer of heat"], "method": {"programs": "VASP 6.6.1 for the forces, phono3py 4.13 for three-phonon scattering and the Boltzmann equation, FourPhonon 1.3 for four-phonon scattering, and our own scripts for the sum over the three lowest branches, isotope scattering (by Tamura's formula), relaxations, force constants and T-matrix", "steps": ["The defect's spin and starting structure were taken from a separate search of ours in VASP, among several structures. By that search's energies in r²SCAN, set against HSE06's band edges, this is its stable charge for Fermi levels from 0 to 1.09 eV above the valence-band top, in a gap of 1.09 eV.", "It was relaxed in r²SCAN in supercells of 64 and 216 sites, and from r²SCAN's structure in HSE06 and in PBEsol in 64, each at that method's own lattice constants. Since one k-point can distort a defect in the small supercell, r²SCAN relaxed it there with 4 symmetric ones, and the force that one alone then leaves was taken out of the other two methods' relaxations. Its distances and stretching constants are given for the large supercell in r²SCAN, and for the small one in the other two.", "In each of those, force constants were calculated for the guest and its first neighbours, and for any far-moved or spin-bearing atoms and their neighbours, by moves of ±0.02 Å, with symmetry used for equivalent atoms. In r²SCAN's small supercell that was done for the nearest 17 atoms, out to about the second neighbours, and every method takes the outer ones' part from there. HSE06 and PBEsol take the change from the small supercell to the large one from r²SCAN. Further out, to about 11 Å, the change in the force constants comes from the defect's strain and the pure crystal's third-order constants.", "Each phonon's rate of scattering is the T-matrix's, which holds to all orders for one defect in an endless crystal (after Mingo and others, 2010). It's averaged over the defect's orientations, multiplied by the concentration, and added to the phonon's other rates. A rate that is given for a frequency is a weighted mean over the phonons within about 12% of it, each scaled to it as the fourth power (or within about 20% and as the square, for the pure crystal's). So near a sharp resonance it can be far from the rate at that very frequency. Mass and bonds interfere, so their separate parts don't add up to the whole. A resonance here is a frequency at which one scattering channel's phase shift rises through an odd multiple of π/2, where that channel scatters as strongly as it can. It may be sharp or very broad, and is counted only if the shift goes on by at least 0.1π before it falls back. The shifts are found with the crystal's spectrum smoothed over about 0.2% of its highest frequency, so a resonance that needs a sharper feature of that spectrum, such as a flat band's edge, isn't counted. In 200 tests on coarser grids of frequencies and wavevectors, 96% gave the same result within 3%. In the others the lowest resonance moved by up to 60%, or was found on only one grid.", "The pure crystal was relaxed in each method, at 0 K and with no thermal expansion. HSE06's was relaxed in r²SCAN with the hybrid's change in the forces and stress added, as found in a supercell of 64 atoms.", "Its harmonic force constants come from moving each atom by ±0.02 Å, in r²SCAN in a supercell of 216 atoms. HSE06's and PBEsol's are those, plus the method's own difference from r²SCAN in 64 atoms. Each supercell has one k-point, away from Γ, and a cutoff of 420 eV. The host's Ge has its d shell in the PAW core. The dipoles' long-range part has VASP's Born charges in PBEsol, and the electronic permittivity in r²SCAN from our DFT code.", "Its third- and fourth-order constants were fitted to the forces in small, randomly shaken supercells, in r²SCAN and in PBEsol. HSE06 has no fit of its own. It takes r²SCAN's, with the third order multiplied by 1.01, the ratio of the two methods' cubic forces in one shaken supercell.", "The conductivity is the lattice's alone, with three-phonon, four-phonon and natural isotope scattering, and is a mean over directions unless one is named. Relaxation times were summed over a mesh of 29,791 wavevectors, except in the three lowest branches, which our own script summed over 6,000 distinct ones that crowd towards Γ. There the three- and four-phonon rates are interpolated, with the three-phonon ones near Γ calculated on meshes two and four times as fine. For longer waves than were calculated, both are taken to fall as the square of the frequency. What the full solution of the Boltzmann equation adds to the relaxation times' result was taken from a mesh of 9,261 wavevectors, and the tunnelling between branches was added."], "known_error": "This method missed our pass mark against measurements at 300 K. For 11 impurities that give few free carriers, r²SCAN's added thermal resistivity is typically off by a factor of 1.6, either way, where the mark was 1.5. The worst three are off by 2.5 to 3, and the conductivity itself typically by 22%. Of 21 pairs of their samples that differ clearly, 15 are in the right order. A twelfth impurity gave no result. The change in the force constants is cut off beyond the nearest atoms, in every method alike. Against r²SCAN's own forces for a frozen sound wave, on ten dopants, that put the bonds' part of the scattering off by about 10% in the middle of the acoustic band, and by a typical factor of 1.5 (2.7 at worst) at the lowest frequencies tested, either way. Against published calculations of 12 defects, r²SCAN's added resistivity is within 40% for nine. For three shallow dopants it's about two to four times smaller than theirs, which we haven't explained."}, "results": {"r²SCAN": {"mean_conductivity_at_300_K_W_per_m_K": {"pure": 128, "1e17 per cm³": 128, "1e18 per cm³": 127, "1e19 per cm³": 121, "1e20 per cm³": 91.5, "1e21 per cm³": 47.8}, "defects_per_cm3_that_lower_it_by": {"a tenth": 2e+19, "half": 4.1e+20}, "with_1e20_defects_per_cm3": {"fall_at_300_K_percent": 28, "added_thermal_resistivity_at_300_K_m_K_per_kW": 3.1, "conductivity_at_300_K_with_part_of_the_scattering_W_per_m_K": {"the change of mass alone": 121, "the change of the bonds alone": 93.1}, "other_conductivities_W_per_m_K": {"at 200 K": {"pure": 194, "with_defects": 136}, "at 400 K": {"pure": 95.0, "with_defects": 70.2}, "at 600 K": {"pure": 61.1, "with_defects": 48.1}, "with boundaries that limit free paths to 20 nm, at 300 K": {"pure": 10.5, "with_defects": 8.63}, "with boundaries that limit free paths to 100 nm, at 300 K": {"pure": 29.5, "with_defects": 20.5}, "with boundaries that limit free paths to 1000 nm, at 300 K": {"pure": 73.1, "with_defects": 47.8}}, "below_which_half_of_the_heat_is_carried_by_relaxation_times_at_300_K": {"frequency_THz": {"pure": 2.1}, "free_path_nm": {"pure": 780}}, "mean_scattering_rates_of_phonons_at_300_K_per_ns": {"0.5 THz": {"by_the_defects": 0.0015, "by_their_mass_alone": 0.00047, "by_their_bonds_alone": 0.001, "in_the_pure_crystal": 0.74}, "1 THz": {"by_the_defects": 0.031, "by_their_mass_alone": 0.0077, "by_their_bonds_alone": 0.023, "in_the_pure_crystal": 1.9}, "1.5 THz": {"by_the_defects": 0.22, "by_their_mass_alone": 0.042, "by_their_bonds_alone": 0.18, "in_the_pure_crystal": 2.6}, "2 THz": {"by_the_defects": 1.2, "by_their_mass_alone": 0.16, "by_their_bonds_alone": 1.0, "in_the_pure_crystal": 4.0}, "3 THz": {"by_the_defects": 24, "by_their_mass_alone": 1.8, "by_their_bonds_alone": 22, "in_the_pure_crystal": 22}, "4 THz": {"by_the_defects": 62, "by_their_mass_alone": 2.9, "by_their_bonds_alone": 56, "in_the_pure_crystal": 33}}}, "lowest_resonance": {"frequency_THz": 4.8}, "the_guest's_neighbours": [{"to": "4 Ge", "distance_Å": 2.1, "stretching_constant_eV_per_Å2": 5.2}], "Si's_neighbours_in_the_pure_crystal": [{"to": "4 Ge", "distance_Å": 2.4, "stretching_constant_eV_per_Å2": 7.3}], "principal_stiffnesses_against_moving_that_atom_alone_eV_per_Å2": {"C": [12.4, 12.4, 12.4], "Si in the pure crystal": [13.1, 13.1, 13.1]}}, "HSE06": {"mean_conductivity_at_300_K_W_per_m_K": {"pure": 133, "1e17 per cm³": 133, "1e18 per cm³": 132, "1e19 per cm³": 125, "1e20 per cm³": 93.6, "1e21 per cm³": 48.9}, "defects_per_cm3_that_lower_it_by": {"a tenth": 1.8e+19, "half": 3.8e+20}, "with_1e20_defects_per_cm3": {"fall_at_300_K_percent": 30, "added_thermal_resistivity_at_300_K_m_K_per_kW": 3.2, "conductivity_at_300_K_with_part_of_the_scattering_W_per_m_K": {"the change of mass alone": 126, "the change of the bonds alone": 95.2}, "other_conductivities_W_per_m_K": {"at 200 K": {"pure": 203, "with_defects": 141}, "at 400 K": {"pure": 99.5, "with_defects": 71.9}, "at 600 K": {"pure": 64.4, "with_defects": 49.7}, "with boundaries that limit free paths to 20 nm, at 300 K": {"pure": 10.7, "with_defects": 8.75}, "with boundaries that limit free paths to 100 nm, at 300 K": {"pure": 30.5, "with_defects": 20.6}, "with boundaries that limit free paths to 1000 nm, at 300 K": {"pure": 75.5, "with_defects": 47.9}}, "below_which_half_of_the_heat_is_carried_by_relaxation_times_at_300_K": {"frequency_THz": {"pure": 2.2}, "free_path_nm": {"pure": 810}}, "mean_scattering_rates_of_phonons_at_300_K_per_ns": {"0.5 THz": {"by_the_defects": 0.0017, "by_their_mass_alone": 0.00046, "by_their_bonds_alone": 0.0012, "in_the_pure_crystal": 0.68}, "1 THz": {"by_the_defects": 0.034, "by_their_mass_alone": 0.0075, "by_their_bonds_alone": 0.027, "in_the_pure_crystal": 1.9}, "1.5 THz": {"by_the_defects": 0.24, "by_their_mass_alone": 0.041, "by_their_bonds_alone": 0.2, "in_the_pure_crystal": 2.6}, "2 THz": {"by_the_defects": 1.2, "by_their_mass_alone": 0.16, "by_their_bonds_alone": 1.1, "in_the_pure_crystal": 3.8}, "3 THz": {"by_the_defects": 25, "by_their_mass_alone": 1.8, "by_their_bonds_alone": 23, "in_the_pure_crystal": 22}, "4 THz": {"by_the_defects": 68, "by_their_mass_alone": 2.9, "by_their_bonds_alone": 61, "in_the_pure_crystal": 30}}}, "lowest_resonance": {"frequency_THz": 4.8}, "the_guest's_neighbours": [{"to": "4 Ge", "distance_Å": 2.11, "stretching_constant_eV_per_Å2": 5.3}], "Si's_neighbours_in_the_pure_crystal": [{"to": "4 Ge", "distance_Å": 2.4, "stretching_constant_eV_per_Å2": 7.7}], "principal_stiffnesses_against_moving_that_atom_alone_eV_per_Å2": {"C": [13.3, 13.3, 13.3], "Si in the pure crystal": [13.5, 13.5, 13.5]}}, "PBEsol": {"mean_conductivity_at_300_K_W_per_m_K": {"pure": 107, "1e17 per cm³": 107, "1e18 per cm³": 107, "1e19 per cm³": 101, "1e20 per cm³": 76.8, "1e21 per cm³": 41.1}, "defects_per_cm3_that_lower_it_by": {"a tenth": 2e+19, "half": 4.2e+20}, "with_1e20_defects_per_cm3": {"fall_at_300_K_percent": 28, "added_thermal_resistivity_at_300_K_m_K_per_kW": 3.7, "conductivity_at_300_K_with_part_of_the_scattering_W_per_m_K": {"the change of mass alone": 102, "the change of the bonds alone": 78.3}, "other_conductivities_W_per_m_K": {"at 200 K": {"pure": 168, "with_defects": 117}, "at 400 K": {"pure": 77.5, "with_defects": 57.9}, "at 600 K": {"pure": 48.1, "with_defects": 38.6}, "with boundaries that limit free paths to 20 nm, at 300 K": {"pure": 9.7, "with_defects": 7.8}, "with boundaries that limit free paths to 100 nm, at 300 K": {"pure": 26.1, "with_defects": 17.6}, "with boundaries that limit free paths to 1000 nm, at 300 K": {"pure": 61.0, "with_defects": 39.4}}, "below_which_half_of_the_heat_is_carried_by_relaxation_times_at_300_K": {"frequency_THz": {"pure": 1.9}, "free_path_nm": {"pure": 840}}, "mean_scattering_rates_of_phonons_at_300_K_per_ns": {"0.5 THz": {"by_the_defects": 0.0022, "by_their_mass_alone": 0.00058, "by_their_bonds_alone": 0.0016, "in_the_pure_crystal": 0.9}, "1 THz": {"by_the_defects": 0.049, "by_their_mass_alone": 0.0098, "by_their_bonds_alone": 0.038, "in_the_pure_crystal": 2.1}, "1.5 THz": {"by_the_defects": 0.38, "by_their_mass_alone": 0.056, "by_their_bonds_alone": 0.32, "in_the_pure_crystal": 2.7}, "2 THz": {"by_the_defects": 3.0, "by_their_mass_alone": 0.27, "by_their_bonds_alone": 2.6, "in_the_pure_crystal": 7.5}, "3 THz": {"by_the_defects": 62, "by_their_mass_alone": 3.2, "by_their_bonds_alone": 59, "in_the_pure_crystal": 34}, "4 THz": {"by_the_defects": 73, "by_their_mass_alone": 3.2, "by_their_bonds_alone": 69, "in_the_pure_crystal": 35}}}, "lowest_resonance": {"frequency_THz": 4.4}, "the_guest's_neighbours": [{"to": "4 Ge", "distance_Å": 2.11, "stretching_constant_eV_per_Å2": 5.1}], "Si's_neighbours_in_the_pure_crystal": [{"to": "4 Ge", "distance_Å": 2.41, "stretching_constant_eV_per_Å2": 7.2}], "principal_stiffnesses_against_moving_that_atom_alone_eV_per_Å2": {"C": [12.1, 12.1, 12.1], "Si in the pure crystal": [12.3, 12.3, 12.3]}}}, "agreement": "At 300 K, 1e20 of these defects per cm³ lower the mean conductivity by 28% in r²SCAN, 30% in HSE06 and 28% in PBEsol. So the methods agree closely on the added resistivity, whose largest value is 1.19 times the smallest. Beside that of the Si that it replaces, the guest's mean stiffness is 6% lower in r²SCAN, 2% lower in HSE06 and 1% lower in PBEsol. In every method the change of the bonds alone scatters more than that of mass. The lowest resonance is at 4.8 THz in r²SCAN, 4.8 THz in HSE06 and 4.4 THz in PBEsol.", "structure": {"host": {"cell_in_Å": {"r²SCAN": {"a": 5.553}, "HSE06": {"a": 5.546}, "PBEsol": {"a": 5.56}}, "sites_in_r²SCAN": [["Ge", "4a", 0.0, 0.0, 0.0], ["Si", "4c", 0.25, 0.25, 0.25]], "starting_structure": "a calculated one from the Materials Project"}, "the_guest's_place_in_r²SCAN_as_fractions_of_the_cell": [0.25, 0.25, 0.25], "nearby_atoms_in_r²SCAN_in_Å_from_the_guest_with_x_along_a_and_y_in_the_plane_of_a_and_b": [["C", 0.0, 0.0, 0.0], ["Ge", -1.21, -1.21, -1.22], ["Ge", 1.22, -1.21, 1.21], ["Ge", -1.21, 1.22, 1.21], ["Ge", 1.22, 1.22, -1.22], ["Si", 2.72, 2.72, 0.01], ["Si", -2.71, -2.71, 0.01], ["Si", -2.71, 0.01, -2.72], ["Si", -0.01, 2.72, -2.72], ["Si", 2.72, 0.01, 2.71], ["Si", -0.01, -2.71, 2.71], ["Si", 2.72, -2.71, -0.01], ["Si", 0.01, -2.71, -2.72], ["Si", 2.72, -0.01, -2.72], ["Si", -2.71, 2.72, -0.01], ["Si", -2.71, -0.01, 2.71], ["Si", 0.01, 2.72, 2.71]]}, "notes": {"on all the methods": ["These values are for this defect alone, spread at random, with no clusters or precipitates. The higher concentrations may be far more than the crystal can dissolve.", "Spin–orbit coupling is left out.", "In r²SCAN, the added resistivity at 1e20 per cm³ changes by 0.88% without the finest mesh of wavevectors, by relaxation times, and by 1.2% if the second neighbours' own force constants come from the strain alone.", "The real material's atoms are disordered, which scatters phonons strongly. This ordered model conducts much better, so a defect lowers its conductivity by a larger share.", "The pure crystal's own force constants and scattering rates were calculated once beforehand, in 105 core-hours, which the runs below leave out."]}, "run_times": ["r²SCAN relaxation in VASP, 2 runs (64 to 216 atoms): 373 to 999 s each on 32 vCPUs (AMD EPYC).", "r²SCAN relaxation in VASP (64 atoms): 93 s on 16 vCPUs (Intel Xeon).", "r²SCAN force constants in VASP (64 atoms): 412 s on 16 vCPUs (Intel Xeon).", "the change in the force constants, and the supercell's stability, 4 runs: 2 to 3 s each on 4 vCPUs (AMD EPYC, Intel Xeon).", "r²SCAN force constants in VASP, 2 runs (216 atoms): 794 to 1,238 s each on 32 vCPUs (AMD EPYC, Intel Xeon).", "the T-matrix, and the Boltzmann equation in phono3py, 3 runs: 288 to 320 s each on 16 vCPUs (Intel Xeon).", "the scattering's phase shifts, for any resonances, 3 runs: 60 to 110 s each on 16 vCPUs (AMD EPYC).", "HSE06 relaxation in VASP (64 atoms): 443 s on 16 vCPUs (AMD EPYC).", "HSE06 force constants in VASP (64 atoms): 1,044 s on 16 vCPUs (AMD EPYC).", "PBEsol relaxation in VASP (64 atoms): 55 s on 16 vCPUs (Intel Xeon).", "PBEsol force constants in VASP (64 atoms): 181 s on 16 vCPUs (Intel Xeon)."]}